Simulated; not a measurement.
{"material": "amorphous SiO₂/largely crystalline HfO₂ with an oxide layer of 50% Ac and 50% Ce, at 3.6×10¹⁴ cations/cm²", "family": "thinner and thicker dipole layers between amorphous silica and largely crystalline hafnia", "design": {"dopant": "Ce", "codopant": "Ac", "share": 50, "cations": 4}, "added_cations_1e14_per_cm2": {"Ac": 1.81, "Ce": 1.81}, "method": "Learned potentials made this structure. NEP89 quenched the two films, and PET-MAD relaxed them, and then, with every mass set to 25 u, melted the middle of the stack at 5000 K, held it at 3200 K for 4.5 ps, cooled it to 1400 K in 9 ps and then to 100 K, and relaxed it. r²SCAN at 500 eV (PAW, Γ point, dipole correction) then relaxed it for up to 12 steps, towards 0.12 eV/Å. Atoms tagged 0 stayed where the potentials put them, and those tagged 2 moved as one body. The undoped stacks' and crystalline oxides' values were calculated beforehand in the DFT code, with the same PAW files. A threshold shift is the vacuum step of a blank, which is the same stack with a layer of HfO₂, less this stack's. The blank's layer has as many cations as this one. What HSE06 adds to the blank is taken from a blank with eight. No cell was tested for whether bonds still join the silica to the hafnia.", "check_against_measurements": "At this dose the method failed its check. With La, Al and Y, mean shifts from the blank were 0.165 V off, where predicting no shift gives 0.166, though the three came out in the measured order. From the stack with no layer, which wasn't the check's zero, they were 0.05 V off. The measured values were interpolated or scaled from other doses, and the other elements and quantities are unchecked at this one. No measured shift was compared for Ac. No measured shift was compared for Ce.", "limits": "There is no silicon channel, gate metal or fixed charge, and the layer was put at the interface by hand. The potentials have no explicit long-range electrostatics. PET-MAD's energies favour large dipoles more than r²SCAN's do, so it probably exaggerates differences between layers. The slab's free faces can set its gap. The melt's height is fixed by an assumed volume for each oxide, which the added thickness mostly repeats.", "note": "This is one small glass. Its step scatters from glass to glass by 0.6 to 1.2 V, depending on the layer, so only the mean of many is a prediction. A state's shares are as the DFT code divides it among the atoms, and another division would give other shares.", "zero_of_the_shifts": "The blank only adds HfO₂ to HfO₂, which should shift nothing, yet its vacuum step lies 0.21 ± 0.05 V from that of the stack with no layer, for an unknown cause. So the zero of these shifts is unsure by about that much, and those from the blank were mostly more negative than the measured ones.", "threshold_shift_of_all_cells_V": {"mean": -0.385, "standard_error": 0.079, "cells": 124, "mean_from_the_stack_with_no_layer": -0.179}, "r2SCAN": {"vacuum_step_hafnia_less_silica_eV": -0.779, "slab_gap_eV": 1.346, "highest_filled_state_shares": {"Si": 0.0, "O": 0.95, "Hf": 0.04, "Ac": 0.0, "Ce": 0.0}, "lowest_empty_state_shares": {"Si": 0.0, "O": 0.04, "Hf": 0.0, "Ac": 0.0, "Ce": 0.96}, "threshold_shift_V": -0.914, "largest_force_left_eV_per_angstrom": 0.115, "dopants": {"Ac": {"effective_coordination_number": 5.93, "oxygen_bond_angstrom": 2.553, "share_of_its_oxygens_on_Si": 0.42, "share_of_its_oxygens_on_Hf": 0.75}, "Ce": {"effective_coordination_number": 4.61, "oxygen_bond_angstrom": 2.24, "share_of_its_oxygens_on_Si": 0.3, "share_of_its_oxygens_on_Hf": 0.8}}, "Si_O_Si_bridges": 43, "oxygens_on_one_Si": 10, "O_O_bonds": 0}, "structure_from_the_learned_potentials": {"cell_angstrom": [10.5, 10.5, 28.0], "elements": "Si Si O O O Si O Si Si O O Si O O Si O O O O O O Si O O Si Si Si Si O O O Si O O O O Si O Si O O O O O Si O O O Si O O Si O Si O O Si O O O Si O Si O O O O O Si O Si O Hf O Hf O O O O O O O O O Hf Hf Hf Hf O O O O O O O Hf Hf Hf O O O O O Hf Hf O O O O Hf O Hf O O O Hf O Hf Hf O Hf O O Hf O O O O Hf Hf Hf O Hf O O O O O Hf O Hf O O O O O Ac O Ce O O Ce Ac O O", "tags": "11010011101110000100101101000010011000100000001101111100010111110011101111111111112121212122211211222122222122221212212212121221212111212111122211111111111", "positions_angstrom": [[0.821, 7.568, 13.036], [5.683, 7.532, 9.554], [6.332, 1.3, 5.178], [3.716, 1.647, 11.969], [5.314, 8.679, 8.386], [4.929, 1.329, 6.032], [5.799, 1.657, 10.355], [7.61, 4.093, 10.532], [0.024, 7.058, 15.7], [9.841, 3.925, 6.906], [4.476, 3.003, 17.054], [7.006, 1.256, 11.423], [0.044, 6.423, 12.244], [1.359, 10.039, 5.425], [8.41, 9.022, 7.372], [3.289, 8.158, 5.605], [5.456, 6.79, 6.402], [8.6, 5.235, 11.128], [3.045, 9.826, 7.618], [9.927, 9.384, 6.944], [4.368, 6.583, 9.98], [8.284, 3.799, 7.367], [3.16, 2.478, 9.586], [1.566, 3.151, 11.495], [10.483, 0.13, 6.07], [0.826, 9.796, 12.112], [7.74, 1.018, 5.953], [6.879, 6.454, 7.096], [4.402, 2.863, 6.112], [0.426, 1.409, 6.94], [8.722, 0.26, 14.697], [3.821, 6.833, 6.384], [3.861, 0.31, 5.342], [3.826, 4.274, 12.162], [2.0, 2.06, 16.526], [8.003, 7.577, 6.768], [0.567, 2.962, 7.332], [3.082, 6.84, 7.863], [1.808, 3.408, 9.912], [7.867, 2.301, 6.939], [8.279, 9.181, 8.964], [9.19, 0.723, 5.199], [6.716, 6.516, 8.715], [3.444, 5.372, 5.758], [4.472, 10.071, 8.391], [1.948, 3.514, 6.757], [7.817, 2.684, 11.36], [4.005, 10.472, 9.917], [2.856, 9.693, 5.988], [0.053, 9.828, 10.672], [6.098, 4.652, 10.859], [3.364, 5.752, 9.022], [6.042, 8.318, 10.881], [8.92, 6.542, 11.974], [8.104, 3.951, 8.959], [0.556, 2.949, 8.95], [3.469, 4.04, 6.708], [10.328, 8.908, 13.109], [7.447, 10.14, 6.734], [1.931, 8.462, 12.172], [5.292, 4.992, 12.27], [1.408, 0.516, 12.912], [2.882, 2.996, 12.461], [1.225, 7.104, 14.507], [3.98, 4.497, 8.213], [5.157, 0.792, 7.566], [2.103, 5.023, 9.748], [8.182, 0.147, 11.051], [4.183, 1.523, 10.419], [7.414, 4.981, 6.671], [8.958, 9.395, 10.404], [8.748, 7.99, 11.194], [7.563, 6.763, 18.662], [3.463, 0.056, 17.759], [6.112, 4.18, 17.234], [2.675, 5.485, 18.36], [9.372, 2.443, 19.156], [6.198, 4.442, 13.478], [5.056, 6.512, 12.865], [0.945, 7.316, 17.043], [5.718, 5.551, 18.647], [5.968, 2.802, 19.169], [2.402, 9.576, 22.813], [5.835, 0.371, 18.488], [2.399, 2.892, 21.288], [9.125, 3.966, 16.744], [5.899, 8.14, 21.293], [9.721, 10.388, 16.381], [4.15, 6.737, 20.807], [8.168, 4.937, 18.194], [9.401, 9.572, 22.818], [7.649, 9.259, 21.0], [2.399, 1.516, 22.76], [3.907, 8.02, 17.125], [7.463, 2.633, 17.036], [4.152, 0.226, 22.385], [2.274, 0.883, 14.84], [6.374, 6.089, 14.629], [2.4, 6.766, 22.763], [0.65, 9.259, 20.997], [0.653, 6.738, 20.806], [8.152, 10.275, 17.602], [0.65, 4.009, 20.995], [5.9, 2.892, 21.288], [7.651, 0.225, 22.386], [2.398, 4.324, 22.814], [7.648, 6.739, 20.807], [7.003, 7.519, 16.883], [4.149, 1.488, 20.804], [7.65, 5.476, 22.386], [0.652, 1.487, 20.802], [9.4, 2.891, 21.287], [9.478, 7.358, 19.048], [5.901, 4.32, 22.817], [0.58, 10.472, 18.144], [4.15, 5.476, 22.388], [7.651, 1.487, 20.803], [7.589, 1.457, 18.637], [0.651, 5.475, 22.385], [9.4, 6.762, 22.76], [0.704, 1.992, 18.336], [4.15, 4.01, 20.999], [1.217, 9.896, 15.745], [9.4, 8.141, 21.292], [4.931, 5.404, 15.925], [4.153, 9.262, 20.996], [9.4, 1.511, 22.756], [9.948, 1.972, 16.605], [2.401, 8.142, 21.29], [4.223, 1.721, 18.591], [0.651, 0.226, 22.384], [2.262, 7.939, 19.186], [2.118, 9.19, 17.508], [8.084, 6.782, 13.34], [5.899, 9.57, 22.822], [3.866, 10.37, 14.663], [9.401, 4.322, 22.815], [2.454, 2.603, 19.176], [4.139, 6.775, 18.705], [10.081, 5.511, 15.695], [0.748, 6.202, 18.763], [5.901, 1.51, 22.755], [7.651, 4.01, 20.998], [5.897, 6.761, 22.762], [6.181, 8.402, 14.514], [9.474, 8.289, 15.603], [2.657, 4.328, 16.13], [5.878, 8.063, 19.165], [7.982, 9.224, 13.656], [2.542, 2.857, 14.018], [6.376, 0.431, 12.672], [5.802, 9.242, 17.061], [4.572, 9.049, 12.676], [7.483, 4.821, 15.753], [0.374, 4.343, 17.916]]}, "structure_after_r2SCAN": {"cell_angstrom": [10.5, 10.5, 28.0], "elements": "Si Si O O O Si O Si Si O O Si O O Si O O O O O O Si O O Si Si Si Si O O O Si O O O O Si O Si O O O O O Si O O O Si O O Si O Si O O Si O O O Si O Si O O O O O Si O Si O Hf O Hf O O O O O O O O O Hf Hf Hf Hf O O O O O O O Hf Hf Hf O O O O O Hf Hf O O O O Hf O Hf O O O Hf O Hf Hf O Hf O O Hf O O O O Hf Hf Hf O Hf O O O O O Hf O Hf O O O O O Ac O Ce O O Ce Ac O O", "tags": "11010011101110000100101101000010011000100000001101111100010111110011101111111111112121212122211211222122222122221212212212121221212111212111122211111111111", "positions_angstrom": [[0.858, 7.501, 12.91], [5.696, 7.535, 9.554], [6.332, 1.3, 5.178], [3.87, 1.745, 11.916], [5.314, 8.679, 8.386], [4.929, 1.329, 6.032], [5.876, 1.625, 10.244], [7.578, 4.092, 10.518], [0.035, 6.995, 15.547], [9.841, 3.925, 6.906], [4.491, 2.929, 16.871], [7.056, 1.246, 11.355], [0.035, 6.36, 12.163], [1.359, 10.039, 5.425], [8.41, 9.022, 7.372], [3.289, 8.158, 5.605], [5.456, 6.79, 6.402], [8.554, 5.254, 11.075], [3.045, 9.826, 7.618], [9.927, 9.384, 6.944], [4.374, 6.595, 9.977], [8.284, 3.799, 7.367], [3.181, 2.468, 9.537], [1.604, 3.116, 11.468], [10.483, 0.13, 6.07], [0.958, 9.704, 11.973], [7.74, 1.018, 5.953], [6.879, 6.454, 7.096], [4.402, 2.863, 6.112], [0.426, 1.409, 6.94], [8.81, 0.21, 14.471], [3.821, 6.833, 6.384], [3.861, 0.31, 5.342], [3.788, 4.365, 12.166], [2.011, 1.966, 16.419], [8.003, 7.577, 6.768], [0.567, 2.962, 7.332], [3.082, 6.84, 7.863], [1.829, 3.394, 9.889], [7.867, 2.301, 6.939], [8.279, 9.181, 8.964], [9.19, 0.723, 5.199], [6.716, 6.516, 8.715], [3.444, 5.372, 5.758], [4.472, 10.071, 8.391], [1.948, 3.514, 6.757], [7.826, 2.69, 11.343], [4.02, 10.484, 9.916], [2.856, 9.693, 5.988], [0.135, 9.8, 10.559], [6.061, 4.627, 10.85], [3.371, 5.757, 9.027], [6.106, 8.309, 10.872], [8.92, 6.535, 11.922], [8.104, 3.951, 8.959], [0.556, 2.949, 8.95], [3.469, 4.04, 6.708], [10.426, 8.889, 12.99], [7.447, 10.14, 6.734], [1.976, 8.31, 11.985], [5.29, 5.02, 12.281], [1.712, 0.346, 12.75], [2.939, 3.012, 12.41], [1.266, 7.043, 14.379], [3.98, 4.497, 8.213], [5.157, 0.792, 7.566], [2.107, 5.016, 9.735], [8.281, 0.163, 11.022], [4.253, 1.55, 10.359], [7.414, 4.981, 6.671], [9.029, 9.4, 10.361], [8.796, 8.003, 11.16], [7.584, 6.714, 18.462], [3.434, -0.023, 17.66], [6.115, 4.103, 17.115], [2.689, 5.435, 18.232], [9.372, 2.381, 18.95], [6.187, 4.448, 13.473], [5.08, 6.544, 12.867], [0.964, 7.23, 16.882], [5.763, 5.481, 18.549], [5.987, 2.723, 18.973], [2.417, 9.501, 22.613], [5.839, 0.322, 18.234], [2.415, 2.816, 21.088], [9.135, 3.899, 16.595], [5.914, 8.065, 21.094], [9.76, 10.329, 16.205], [4.165, 6.662, 20.608], [8.206, 4.89, 18.048], [9.416, 9.497, 22.618], [7.665, 9.184, 20.801], [2.414, 1.44, 22.56], [3.906, 7.97, 16.909], [7.482, 2.57, 16.862], [4.167, 0.151, 22.185], [2.39, 0.821, 14.775], [6.396, 6.125, 14.653], [2.416, 6.691, 22.563], [0.665, 9.184, 20.798], [0.668, 6.663, 20.607], [8.129, 10.201, 17.347], [0.665, 3.934, 20.795], [5.915, 2.817, 21.088], [7.666, 0.15, 22.186], [2.413, 4.249, 22.614], [7.664, 6.664, 20.607], [6.94, 7.362, 16.635], [4.164, 1.413, 20.604], [7.666, 5.4, 22.187], [0.668, 1.412, 20.602], [9.416, 2.816, 21.088], [9.49, 7.315, 18.851], [5.917, 4.245, 22.617], [0.555, 10.383, 17.952], [4.165, 5.4, 22.189], [7.667, 1.412, 20.603], [7.603, 1.373, 18.434], [0.666, 5.4, 22.186], [9.416, 6.687, 22.561], [0.72, 1.907, 18.172], [4.166, 3.935, 20.8], [1.268, 9.832, 15.56], [9.416, 8.066, 21.092], [4.932, 5.416, 15.91], [4.169, 9.187, 20.796], [9.416, 1.436, 22.556], [9.956, 1.882, 16.434], [2.417, 8.067, 21.091], [4.215, 1.655, 18.405], [0.666, 0.151, 22.184], [2.293, 7.873, 19.0], [2.121, 9.106, 17.347], [8.094, 6.792, 13.282], [5.915, 9.494, 22.622], [4.015, 10.33, 14.746], [9.416, 4.247, 22.615], [2.465, 2.549, 18.993], [4.187, 6.705, 18.495], [10.07, 5.461, 15.531], [0.767, 6.116, 18.594], [5.917, 1.435, 22.555], [7.666, 3.935, 20.798], [5.913, 6.686, 22.563], [6.247, 8.474, 14.425], [9.502, 8.237, 15.448], [2.635, 4.295, 16.008], [5.893, 8.025, 18.934], [7.998, 9.218, 13.459], [2.571, 2.776, 13.945], [6.422, 0.397, 12.578], [5.753, 9.216, 16.798], [4.542, 9.032, 12.621], [7.491, 4.774, 15.645], [0.408, 4.264, 17.723]]}, "run_times": ["melt and quench of 2 cells with the learned potential PET-MAD, 64 runs (155 atoms): 1,849 to 4,348 s each on 4 vCPUs (AMD EPYC, Intel Xeon).", "r²SCAN relaxation, 128 runs (155 atoms): 403 to 8,822 s each on 16 vCPUs (AMD EPYC, Intel Xeon).", "HSE06 single point, 4 runs (155 atoms): 722 to 1,228 s each on 16 vCPUs (AMD EPYC, Intel Xeon)."]}